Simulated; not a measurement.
{"formula": "In4Ti3Br12", "space_group": "Cm", "property": "Bader charges", "method": {"name": "r²SCAN+U+rVV10 (U = 1.4 eV on Ti), with Bader's analysis of the density", "program": "our DFT code", "known_error": "In our tests on over 100 crystals, our DFT code's and VASP's mean charges of an element differed by 0.01 e in the median, and by about 0.3 e at most, in perchlorates, where our DFT code's match a calculation with all the electrons."}, "notes": ["Sites are numbered by element in the order of the structure's list, and are given only where an element's atoms differ by 0.05 e or more.", "A Bader charge is not an oxidation state: in a salt it's usually smaller, and in an alloy it also counts how the atoms share the space.", "Our own script averages the atoms' charges, and gives any maximum of the density on a bond between two like atoms of a non-metal or metalloid to those atoms.", "The remaining notes are on the crystal's structure and ground state.", "In our tests on five chlorides and bromides, the gap in r²SCAN with a U was up to 1.5 eV too narrow.", "r²SCAN+U+rVV10 can choose the wrong magnetic order, or give one to a crystal that really has none.", "With a U, an order of the d orbitals can distort a crystal far more than it really does."], "caution": "The crystal's structure or ground state is in some doubt; see the notes after the results.", "structure": {"cell": {"a": 12.755, "b": 7.373, "c": 13.015, "beta": 107.67}, "sites": [["In", "2a", 0, 0, 0], ["In", "2a", 0.1678, 0, 0.592], ["In", "2a", 0.3661, 0, 0.2168], ["In", "2a", 0.5978, 0, 0.8242], ["Ti", "2a", 0.6683, 0, 0.1543], ["Ti", "2a", 0.7545, 0, 0.4025], ["Ti", "2a", 0.8483, 0, 0.6638], ["Br", "2a", 0.0516, 0, 0.7786], ["Br", "2a", 0.4691, 0, 0.0314], ["Br", "2a", 0.6409, 0, 0.5419], ["Br", "2a", 0.8754, 0, 0.2713], ["Br", "4b", 0.128, 0.2511, 0.2809], ["Br", "4b", 0.2121, 0.2516, 0.0292], ["Br", "4b", 0.3056, 0.252, 0.7807], ["Br", "4b", 0.3851, 0.2557, 0.5334]], "relaxed_in": "r²SCAN+U+rVV10 (U = 1.4 eV on Ti)", "starting_structure": "a calculated one from the Materials Cloud three-dimensional crystals database, as copied in the data set Massive Atomic Diversity"}, "values": {"mean_charges_e": {"In": 0.76, "Ti": 1.68, "Br": -0.67}, "charges_of_unlike_sites_e": {"Ti1": 1.7, "Ti2": 1.56, "Ti3": 1.78}, "mean_basin_volumes_Å3": {"In": 33.1, "Ti": 10.7, "Br": 34.9}}, "ground_state": {"method": "r²SCAN+U+rVV10", "program": "our DFT code", "energy_above_hull_meV_per_atom": 3, "magnetic_order": "antiferromagnetic", "kind_of_order_is_decided_in_this_method": false}, "notes_on_the_results": {"notes": ["The remaining notes are on the crystal's structure and ground state.", "The crystal's relaxation began in space group R-3m with 19 atoms in the primitive cell, and didn't keep that symmetry.", "The magnetic order is undecided, since the lowest states are too close to rank with confidence.", "The gap depends on the order: in r²SCAN+U+rVV10 and on the same k-points, another state, with a net moment of 2.0 μB per formula unit, has a gap that is 0.12 eV narrower."]}, "run_times": {"this_property": ["Our DFT code, r²SCAN+U+rVV10 single point with Bader charges (38 atoms, 54 k-points, spin-polarised): 3.9 min on 16 vCPUs (AMD EPYC)."]}}